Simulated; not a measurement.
{"formula": "Ni5Cu", "space_group": "P4/mmm", "property": "magnetocrystalline anisotropy and orbital moments", "method": {"name": "r²SCAN with spin–orbit coupling, in the projected form, by second variation, summed by tetrahedra", "program": "dft", "known_error": "On 20 ferromagnetic metals in our tests, given their measured structures and orders, it had the measured easy direction for 16 and the anisotropy constant within a factor of two for 10, but another order can reverse its sign. r²SCAN has no unique form for spins that can tilt. On 60 random magnets with small cells, in the DFT code but with smearing, older PAW data and coarser k-meshes, the spin–orbit part in its multicollinear form, which we trust less, differed from the projected form's by a median of 21%, and had the other sign for 6. In the projected form, second variation came within 10% of self-consistent runs for 56 of the 58 of those that had both."}, "notes": ["These values belong to the calculated collinear order, which may well not be the real one, and another order would have others.", "The anisotropy is for 0 K, and includes the dipolar energy. We haven't tested the orbital moments against measurements.", "An element's sites are numbered as they come in the structure.", "The remaining notes are on the crystal's structure and ground state.", "r²SCAN can give a metal moments that are too large, or that the real one lacks, and can choose the wrong order."], "caution": "The crystal's structure or ground state is in some doubt; see the notes after the results.", "structure": {"cell": {"a": 2.47, "c": 10.478}, "sites": [["Ni", "1a", 0, 0, 0], ["Ni", "2g", 0, 0, 0.3281], ["Ni", "2h", 0.5, 0.5, 0.1656], ["Cu", "1d", 0.5, 0.5, 0.5]], "relaxed_in": "r²SCAN", "starting_structure": "a calculated one from the Alexandria database"}, "values": {"anisotropy_constant_MJ_per_m3": -0.28, "anisotropy_energy_meV_per_magnetic_atom": -0.022, "easy_plane_at_right_angles_to": "c", "direction_is_clear_of_the_k_point_error": true, "field_that_turns_it_out_of_the_plane_T": 1.1, "spin_magnetisation_T": 0.67, "orbital_moments_μB": {"spins along c": {"Ni1": 0.052, "Ni2": 0.047, "Ni3": 0.054}, "spins along a": {"Ni1": 0.052, "Ni2": 0.054, "Ni3": 0.052}}}, "ground_state": {"method": "r²SCAN", "program": "dft", "energy_above_hull_meV_per_atom": 24, "magnetic_order": "ferromagnetic", "kind_of_order_is_decided_in_this_method": false}, "notes_on_the_results": {"notes": ["Spin–orbit coupling is added to the collinear state by second variation. In r²SCAN the spin moments within atomic spheres are Ni1 0.85, Ni2 0.70, Ni3 0.86 μB.", "The spins lie in the plane at right angles to c. Along c they cost 0.0224 meV per magnetic atom more, so K = −0.281 MJ/m³, to within about 0.044 from the k-points and how they are summed.", "In meV per magnetic atom, the energy along a less that along c is made of −0.0269 from spin–orbit coupling in second variation with smearing, +0.0070 from removing the smearing and −0.0025 from the dipolar fields between the atoms (without a sample's shape). Half the change in each element's spin–orbit energy is Ni −0.0350, Cu +0.0084. That splits what two elements cause together equally between them, and would add up to the first part if second order were exact.", "Orbital moments are means over a site's atoms, projected on orthogonalised (Löwdin) atomic orbitals, in second variation, and positive where parallel to the atom's spin.", "As a magnet it has no easy axis, and so no magnetic hardness.", "The dipolar part is summed over the spin density of the run without spin–orbit coupling. It leaves out each atom's field on itself, taking an atom to be all the points that lie nearest to it. With touching spheres as the atoms, it would be −0.0024 meV per magnetic atom, in place of −0.0025.", "In its projected form, r²SCAN sees the spin density only along the direction that is being tested, so a tilt of the spins away from that direction has no exchange field.", "The finest k-mesh has 17,496 points. The directions' energies are summed on it by tetrahedra, which have no smearing but converge more slowly with the k-mesh. The density, the spin and orbital moments and the elements' shares have a Gaussian smearing of 0.1 eV. The PAW data and the cutoff, of 528 eV, are the defaults of the DFT code.", "The remaining notes are on the crystal's structure and ground state.", "The magnetic order is undecided, since the lowest states are too close to rank with confidence."]}, "run_times": {"this_property": ["r²SCAN single point (6 atoms, 648 k-points, spin-polarised): 13 s on 4 vCPUs (Intel Xeon).", "NumPy and SciPy, dipolar sum over the spin density: 2 s on 4 vCPUs (Intel Xeon).", "r²SCAN single point with force-theorem magnetic anisotropy, continued from the converged state, 2 runs (6 atoms, 648 k-points, spin-polarised): 1.9 min (5,184-point k-mesh for the non-self-consistent bands) and 3.5 min (17,496-point k-mesh for the non-self-consistent bands) on 4 vCPUs (Intel Xeon).", "Together these used 23 vCPU-minutes."]}}